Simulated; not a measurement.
{"formula": "Cs2InCrF6", "space_group": "Fm-3m", "property": "refractive index and optical absorption", "method": {"name": "r²SCAN+U by independent particles, moved to HSE06's gap, without excitons, local fields, phonons or spin–orbit coupling", "program": "dft", "known_error": "We have no test on magnets, and in our tests on 54 other crystals with direct gaps over 1.2 eV, it missed the refractive index measured below the gap by 3% on average."}, "notes": ["In a magnet one shift for all transitions is crude, and those within an ion's own shell, which colour many such crystals, are missing. Its magnetic order, with its orbitals, has less symmetry than the given structure, and so adds to any difference between polarisations. Domains, or warmth, would average that part out.", "Spin–orbit coupling, which is left out, may change the gap and this spectrum.", "The onsets share the error of HSE06's gap. In our tests on 44 magnetic insulators of 3d metals, HSE06 missed the measured gap, mostly an edge of absorption, by 0.7 eV on average, and was usually too wide.", "The remaining notes are on the crystal's structure and ground state.", "In our tests on five chlorides and bromides, the gap in r²SCAN with a U was up to 1.5 eV too narrow. We have tested no fluoride, whose gap may be several eV too narrow.", "r²SCAN+U can choose the wrong magnetic order, or give one to a crystal that really has none."], "caution": "Some of these results are doubtful; see the notes after them.", "values": {"refractive_index_at_long_wavelengths": 1.71, "electronic_permittivity": 2.94, "refractive_index_at_589_nm": 1.76, "abbe_number": 22, "onset_of_direct_absorption_at_1_per_μm_eV": 4.5, "onset_above_band_gap_eV": 0.02, "onset_of_direct_absorption_at_10_per_μm_eV": 4.54, "direct_absorption_at_589_nm_per_μm": 0, "efficiency_of_an_ideal_solar_cell_0.5_μm_thick_by_direct_absorption_percent": 0.0}, "structure": {"cell": {"a": 9.116}, "sites": [["Cs", "8c", 0.25, 0.25, 0.25], ["In", "4a", 0, 0, 0], ["Cr", "4b", 0.5, 0.5, 0.5], ["F", "24e", 0.2886, 0, 0]], "relaxed_in": "r²SCAN+U (U = 1 eV on Cr)", "starting_structure": "a calculated one from the Alexandria database"}, "ground_state": {"method": "r²SCAN+U", "program": "dft", "energy_above_hull_meV_per_atom": 25, "magnetic_order": "antiferromagnetic"}, "notes_on_the_results": {"notes": ["Every transition is moved up by 0.93 eV, which makes the least direct gap 4.50 eV, as in HSE06. That is also its band gap, to within 0.02 eV.", "The transition across r²SCAN+U's least direct gap is allowed: its Kane energy 2|p|²/m is 2.72 eV, as a mean over polarisations. That is summed over the 2 transitions within about 0.03 eV of the lowest.", "The polarisations' onsets lie close together: their spread, from where one reaches 1 per μm to where all do, is 0.07 eV.", "Up to 12 eV, the mean ε₂, smoothed by 0.1 eV, has 5 peaks, of which the lowest in energy and the most prominent are 5.4 at 4.8 eV, 3.2 at 5.9 eV, 4.4 at 8.9 eV and 1.6 at 10.1 eV.", "The order of its spins splits polarisations that the given structure makes alike, so the spread of the onsets is unsure, and the birefringence may owe something to that order."]}, "run_times": {"this_property": ["HSE06 single point with band energies (20 atoms, 16 k-points, bands at 3 k-points, spin-polarised): 49 s on 16 vCPUs (Intel Xeon).", "r²SCAN+U single point with independent-particle optics (20 atoms, 108 k-points, 171 bands, k·p interpolation between the k-points, spin-polarised): 55 s on 16 vCPUs (Intel Xeon).", "r²SCAN+U single point with independent-particle optics (20 atoms, 108 k-points, 1 k-point for the optics, 50 empty bands, spin-polarised): 33 s on 16 vCPUs (Intel Xeon).", "Together these used 37 vCPU-minutes."]}}